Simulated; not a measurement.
{"formula": "LiMoO2(AsO4)", "space_group": "P2_1", "property": "orbital make-up of the electronic states", "method": {"name": "r²SCAN, with Löwdin's projections of the states", "program": "our DFT code", "known_error": "In our tests on 61 crystals, our DFT code and VASP agreed within 0.05 eV on a centre and 1 point on a share nine times in ten, but another choice of orbitals often changes a share by 10 to 60% of itself, and typically moves a centre by 0.1 eV, or by 0.3 for an early metal's d and 0.7 for a metal's p."}, "notes": ["Our DFT code projects the states on free atoms' orbitals, made orthogonal by Löwdin's method, and our own script averages over energy, so counts and shares are approximate.", "A shell's centre is the mean energy of the middle 80% of its filled states, over all its element's atoms, and its marks are the means around their 10% and 90% points. Its count includes its share of the bonds, so a formally empty shell has one too.", "What a shell has below the lowest energy that is counted, as in the 2s bands of N, O and F, is left out, so its count can be short.", "Energies are from the valence-band top, and states are counted down to −12 eV, or −17 for As 4s. A shell may have gaps between its marks, so its centre is a mean and needn't be a level. Weight in a distant band can pull a mark far out, and the centre too.", "The shares of the highest filled and the lowest empty state are means over any states that are degenerate with them. Those within 0.3 eV can differ, since a flatter band nearby can outweigh that state.", "The rest of the states lies in shells that aren't named, such as most elements' outer s, or in no orbital, as between the atoms. Most metals' empty p shells aren't projected on, so their neighbours' counts and shares take in part of that weight.", "The remaining notes are on the crystal's structure and ground state.", "The gap in r²SCAN is typically 20 to 30% too narrow, by our tests."], "structure": {"cell": {"a": 5.148, "b": 8.54, "c": 10.349, "beta": 94.89}, "sites": [["Li", "2a", -0.0163, 0, 0.377], ["Li", "2a", 0.2931, 0.3217, 0.8943], ["Mo", "2a", 0.1198, 0.6412, 0.3383], ["Mo", "2a", 0.3204, 0.1553, 0.1507], ["As", "2a", 0.1605, 0.9233, 0.8902], ["As", "2a", 0.3711, 0.29, 0.4599], ["O", "2a", 0.034, 0.1125, 0.2163], ["O", "2a", 0.0711, 0.2943, 0.726], ["O", "2a", 0.109, 0.9685, 0.729], ["O", "2a", 0.1217, 0.3612, 0.0592], ["O", "2a", 0.1657, 0.1494, 0.4973], ["O", "2a", 0.2338, 0.0989, 0.9624], ["O", "2a", 0.2494, 0.4714, 0.4825], ["O", "2a", 0.3331, 0.786, 0.454], ["O", "2a", 0.3444, 0.6157, 0.2316], ["O", "2a", 0.394, 0.7915, 0.9291], ["O", "2a", 0.4501, 0.2738, 0.3047], ["O", "2a", 0.4924, 0.985, 0.1743]], "relaxed_in": "r²SCAN", "starting_structure": "a measured one from the Crystallography Open Database"}, "values": {"filled_shells": {"Mo 4d": {"electrons_per_atom": 3.4, "centre_eV": -4.07, "lower_mark_eV": -5.9, "upper_mark_eV": -2.4}, "As 4s": {"electrons_per_atom": 0.5, "centre_eV": -8.71, "lower_mark_eV": -9.0, "upper_mark_eV": -6.7}, "As 4p": {"electrons_per_atom": 1.1, "centre_eV": -4.84, "lower_mark_eV": -6.0, "upper_mark_eV": -2.2}, "O 2p": {"electrons_per_atom": 4.8, "centre_eV": -2.4, "lower_mark_eV": -5.6, "upper_mark_eV": -0.7}}, "shares_within_0.3_eV_of_the_valence_band_top_percent": {"O 2p": 97, "Mo 4d": 1, "the rest": 2}, "shares_within_0.3_eV_of_the_conduction_band_bottom_percent": {"Mo 4d": 59, "O 2p": 30, "As 4s": 3, "As 4p": 2, "the rest": 6}, "shares_of_the_highest_filled_state_percent": {"O 2p": 98, "Mo 4d": 1, "the rest": 1}, "shares_of_the_lowest_empty_state_percent": {"Mo 4d": 56, "O 2p": 28, "As 4s": 6, "As 4p": 1, "the rest": 8}}, "ground_state": {"method": "r²SCAN", "program": "our DFT code", "energy_above_hull_meV_per_atom": 19, "magnetic_order": "none"}, "run_times": {"this_property": ["Our DFT code, r²SCAN single point with density of states (36 atoms, 45 k-points, 462-point k-mesh for the density of states): 2.6 min on 16 vCPUs (AMD EPYC)."]}}